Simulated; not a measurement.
{"formula": "Gd4GaSbS9", "space_group": "Aea2", "property": "altermagnetism and spin splitting", "method": {"name": "r²SCAN", "program": "dft", "known_error": "Its classing of a given order agreed with a second analysis for all 137 antiferromagnets in our tests, and r²SCAN overstated the largest splitting by 40% in the one metal that we set against photoemission (Yang et al., arXiv:2405.12575)."}, "notes": ["These values belong to the calculated collinear order, which may well not be the real one, and another order would have others.", "The remaining notes are on the crystal's structure and ground state.", "The gap in r²SCAN is typically 20 to 30% too narrow, by our tests.", "r²SCAN can choose the wrong magnetic order, or give one to a crystal that really has none."], "caution": "Some of these results are doubtful; see the notes after them.", "structure": {"cell": {"a": 13.603, "b": 13.979, "c": 14.227}, "sites": [["Gd", "8b", 0.0995, 0.1719, 0], ["Gd", "8b", 0.1041, 0.1102, 0.4509], ["Gd", "8b", 0.185, 0.1661, 0.718], ["Gd", "8b", 0.1878, 0.3906, 0.4909], ["Ga", "8b", 0.0909, 0.3951, 0.227], ["Sb", "8b", 0.1141, 0.4213, 0.7633], ["S", "4a", 0, 0, 0.0069], ["S", "4a", 0, 0, 0.6359], ["S", "8b", 0.011, 0.1925, 0.8198], ["S", "8b", 0.0697, 0.2536, 0.5747], ["S", "8b", 0.0812, 0.0936, 0.2543], ["S", "8b", 0.0997, 0.4097, 0.935], ["S", "8b", 0.1882, 0.3019, 0.1324], ["S", "8b", 0.1977, 0.4865, 0.3143], ["S", "8b", 0.2451, 0.2326, 0.3861], ["S", "8b", 0.247, 0.0581, 0.0702]], "relaxed_in": "r²SCAN", "starting_structure": "a measured one from the Crystallography Open Database"}, "values": {"is_altermagnet": true, "largest_spin_moment_within_a_sphere_μB": 6.97, "wave_type": "d", "mean_splitting_in_the_top_1_eV_of_filled_states_eV": 0.005, "mean_splitting_in_the_bottom_1_eV_of_empty_states_eV": 0.003, "largest_splitting_in_those_filled_states_eV": 0.035, "is_clearly_below_other_sorts_of_order": false, "best_other_order_less_best_altermagnet_meV_per_magnetic_atom": 0.0}, "ground_state": {"method": "r²SCAN", "program": "dft", "energy_above_hull_meV_per_atom": 0, "magnetic_order": "antiferromagnetic", "kind_of_order_is_decided_in_this_method": false}, "notes_on_the_results": {"notes": ["In the calculated order, spins are opposed in all of the Gd1–Gd4 pairs at 4.01 Å and in all of the Gd2–Gd3 pairs at 4.03 Å. An element's sites are numbered as they come in the structure. The real crystal's pattern can be another.", "It is an altermagnet, of d-wave type. No translation or inversion takes one spin's atoms to the other's, but a twofold rotation does. So the two spins' bands are split, with a sign that changes across two surfaces through Γ. Of the orders that were searched, the best that isn't an altermagnet lies within 0.5 meV per Gd of it, which is too close to rank. That compares the best order of each sort on the structure and k-points of the search's rougher runs, and so leaves out what each gains by relaxing. An order that alternates from cell to cell is no altermagnet. For each of the 5 distinct ways to double the cell, the one that is most like this order was also run, with no atom moved from this order's own relaxed structure. The lowest of those, which alternates across the (001) planes, lies within 0.5 meV per Gd of it, which is too close to rank. The energy that is given for the best other order counts the lowest of the doubled cells too.", "The splittings leave out spin–orbit coupling, and are between each band and the same band of the other spin at its k-point. A mean splitting is over a mesh of 251 k-points that is skewed to keep off the planes where symmetry allows no splitting. The largest splitting found in the top 1 eV of the filled states is 0.035 eV, between −0.80 and −0.76 eV from the valence top, at a point near k = (0.17, 0, 0.44). Bands are paired in order of energy, which understates a splitting where they cross. Here k is in the reciprocal axes of the conventional cell.", "The remaining notes are on the crystal's structure and ground state.", "The magnetic order is undecided, since the lowest states are too close to rank with confidence."]}, "run_times": {"this_property": ["r²SCAN single point with band energies, 2 runs (60 atoms, 32 k-points, spin-polarised): 4.2 min (bands at 62 k-points) and 5.0 min (bands at 63 k-points) on 16 vCPUs (AMD EPYC).", "r²SCAN single point, 5 runs (120 atoms, 16 k-points, spin-polarised): 76 s to 6.9 min each on 16 vCPUs, summing to 16 min.", "Together these used 6.8 vCPU-hours."]}}